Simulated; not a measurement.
{"formula": "Cu5Al", "space_group": "C2/m", "property": "plasma frequency and Fermi velocity", "method": {"name": "r²SCAN", "program": "The DFT code and BoltzTraP2 26.3.1", "known_error": "In our tests on 28 metals, its plasma frequencies missed the measured ones by 13% in the median and were mostly too high, most of all in the magnets Fe and FeSn, at 1.7 and 2.6 times the measured."}, "notes": ["BoltzTraP2 interpolated the bands from 2018 irreducible k-points. The sums over the Fermi surface are at 300 K, without spin–orbit coupling. The plasma frequency is Drude's, unscreened. All electrons are taken to have one mean free path λ, which isn't calculated. Correlations that make electrons heavier are left out."], "values": {"plasma_frequency_eV": 8.59, "rms_fermi_velocity_1e5_m_per_s": 10.9, "resistivity_times_mean_free_path_1e-16_ohm_m2": 7.42, "lowest_plasma_frequency_eV": 8.3, "highest_plasma_frequency_eV": 8.82, "resistivity_times_mean_free_path_along_best_axis_1e-16_ohm_m2": 7.01, "resistivity_times_mean_free_path_along_worst_axis_1e-16_ohm_m2": 7.96}, "structure": {"cell": {"a": 8.13, "b": 3.603, "c": 5.133, "beta": 108.73}, "sites": [["Cu", "2a", 0, 0, 0], ["Cu", "4i", 0.3329, 0, 0.6694], ["Cu", "4i", 0.3338, 0, 0.1646], ["Al", "2c", 0, 0, 0.5]], "relaxed_in": "r²SCAN", "starting_structure": "a calculated one from the Alexandria database"}, "ground_state": {"method": "r²SCAN", "program": "dft", "energy_above_hull_meV_per_atom": 8, "magnetic_order": "none"}, "notes_on_the_results": {"notes": ["The plasma frequency is 8.82 eV at 5° from the normal to the bc plane, 8.62 along b and 8.30 at 5° from c, with a root mean square of 8.59. On their own k-mesh, these sums have 0.28 states per eV and atom at the Fermi level.", "The resistivity times λ is 7.01 × 10⁻¹⁶ Ω m² at 2° from the normal to the bc plane, 7.37 along b and 7.96 at 2° from c, with a harmonic mean of 7.42.", "The remaining notes are on the crystal's structure and ground state.", "The crystal lies 8 meV per atom above another structure of this formula, one from Alexandria in space group P-62m."]}, "run_times": {"this_property": ["r²SCAN single point with band energies, 3 runs (6 atoms, 600 k-points): from 17 s (bands at 262 k-points) to 43 s (bands at 320 k-points) on 4 vCPUs, summing to 1.7 min.", "r²SCAN single point with band energies, 3 runs (6 atoms, 600 k-points): from 6 s (bands at 826 k-points) to 8 s (bands at 1,009 k-points) on 16 vCPUs (AMD EPYC), summing to 21 s.", "BoltzTraP2, band interpolation and Boltzmann transport, 3 runs (6 atoms, 4 bands): from 9 s (262 irreducible k-points) to 26 s (2,018 irreducible k-points) on 4 vCPUs (AMD EPYC), summing to 45 s.", "Together these used 15 vCPU-minutes."]}}